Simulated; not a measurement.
{"film": "amorphous InGaZnO₄ of low density (4.75 g/cm³)", "defect": "two H in an oxygen vacancy", "method": "Plane-wave PAW DFT in VASP 6.6.1, with the potentials In_d, Ga_d_GW, Zn, O and H, at 450 eV, in a periodic amorphous cell of about 72 metal atoms, made self-consistent at the one k-point (¼, ¼, ¼). Each run begins with a rough one in PBEsol, which in a charged cell gives a BRMIX warning, as it starts from neutral atoms. Every run is a single point at a structure that r²SCAN relaxed in our DFT code, in a cell that a learned potential had quenched. A defect's structure is a minimum from a search about one site. It needn't be the lowest there, nor its charge the stable one. The cell has one defect for about 100 O, and a uniform background cancels any charge. Its O are matched to the perfect film's by the least movement, which also names any vacant site, and a distance from the defect is from the nearest of that site and its H. r²SCAN and LAK are meta-GGAs, and HSE06 is a screened hybrid. A quadrupole coupling, as NMR sees it, is C_Q = eQV_zz/h, where V_zz is the largest principal value in size of the electric field gradient at the nucleus, with the atoms at rest and no spin. η is that tensor's asymmetry, from 0 to 1, and near 1 the sign of C_Q means little. Q is 2.85783 for ²H, −25.58 for ¹⁷O, 772 for ¹¹⁵In, 107 for ⁷¹Ga and 122 for ⁶⁷Zn, in mb (Pyykkö, Mol. Phys. 116, 1328, 2018), the last good to 8%. The cores are frozen, so their polarisation is left out. The atoms described are any H, any hydroxyl's O, the nearest metal to any H on metal and, where electrons are trapped, the nearby metal or pair of metals whose spheres gain most s electrons in r²SCAN. Beside an H, those must also match the metals that hold the electrons in our DFT code. If that leaves no O or no metal, the most changed one is added, which is that within 4 Å whose 1s level the defect moves most, up or down. In, Ga and Zn count as bonded to O within 2.65, 2.35 and 2.5 Å, and to H within 2.45, 2.2 and 2.25, and H to O within 1.3.", "film's_making": "The film is modelled by 8 cubic, periodic and stoichiometric cells of 168 atoms, with no surface and no hydrogen of their own. A learned potential cooled each from a melt, at 10 K/ps from 1,900 to 700 K, in a swollen box that it then released, which left it less dense, with wider voids. r²SCAN relaxed the cells to zero pressure, though a cube keeps a shear stress of about 1 GPa, and aged them: it put a vacancy (neutral, and +2) or a proton at each O, or a hydride beside each metal atom, relaxed, undid that and relaxed again, and kept any form that was over 0.04 eV lower with no O–O or metal–metal bond. A wider search can still find lower ones. A sputtered or ALD film isn't made so, and its structure may differ.", "known_errors": "Against PySCF's r²SCAN with all electrons in 11 small molecules, the gradients at In, Ga and Zn were on average 10 to 12% too small with the usual potentials, and 2 to 4% with semicore ones, which free the next s and p shells. With either they were about 4% too small at O, and 3% too large at H. In four cells of amorphous InGaZnO₄, semicore potentials raised In's by 10%, Ga's by 9% and Zn's by 4%. No value here is corrected for that. In five defects' cells with the usual potentials, a cutoff of 600 eV or four k-points moved an element's in r²SCAN by under 1% on average. No larger cell was tried, and no second code has repeated a film.", "lab_check": "Against seven measured couplings of Zn, Ga and O in crystalline oxides and hydroxides, r²SCAN's median miss was 20%, which misses our bar of 15%, LAK's 20% and HSE06's 18%. r²SCAN's were 20 to 26% too small at three Ga, 43% at the one Zn, and up to 17% too large at three O. With semicore potentials, which we tried afterwards, its median miss was 18%. We found none at In or H, or in a film.", "series": "Quadrupole couplings: pairs of H in oxygen vacancies in amorphous InGaZnO₄ of low density (4.75 g/cm³)", "cell": {"name": "cell 3, site 119", "atoms_with_no_defect": "In24 Ga24 Zn24 O96", "side_Å": 13.65, "film's_density_g/cm³": 4.75}, "charge": "0", "hydrogen_is": "two H on metals", "metals_about_the_vacant_site_in_the_perfect_film": "InZn3", "atoms_within_4_Å_of_the_defect_or_described_below,_by_their_numbers_in_this_cell,_xyz_in_Å": "the vacant site: 0.09 0.15 -0.17; H 167: 0.00 0.00 0.00; H 168: -1.61 0.17 -1.82; Zn 54: -1.03 -0.53 -3.27; Zn 55: -1.13 1.18 0.81; Zn 69: -0.16 1.32 -1.84; In 8: 0.64 -1.71 -0.45; O 90: 1.71 1.48 -1.47; In 11: -3.26 1.98 -1.24; O 76: -0.26 1.19 -3.81; O 85: -1.24 2.59 -0.82; O 163: -0.03 1.26 2.34; O 118: 0.97 -1.86 1.79; O 75: -3.00 0.82 0.47; O 144: -1.54 -2.36 0.32; O 129: 0.79 -1.18 -2.66; Zn 59: 2.69 1.50 0.14; O 149: -4.46 0.64 -2.43; O 83: -2.33 -1.53 -4.12; Zn 70: 1.35 -0.10 2.69; O 78: 2.74 -1.51 -0.77; O 119: -3.11 2.64 -3.41; Zn 63: -0.96 -2.33 2.14; Ga 26: -1.33 2.46 -4.40; In 17: 2.67 -0.23 -2.48; O 138: 3.00 0.66 1.75; O 112: -3.09 -3.32 -1.62; Ga 46: -3.39 -2.82 -3.35; O 115: 0.19 -3.56 -1.54; In 15: -3.68 -2.39 0.36; Ga 43: -5.41 -0.91 -2.24", "about_this_form": ["A wider search in r²SCAN has since found a lower form at this site and charge."], "nuclei": [{"nucleus": "²H of atom 167", "is": "an H on metal", "neighbours_(and_how_many_O_each_metal_has)": "Zn at 1.82 Å (3 O), In at 1.88 Å (5 O); nearest O at 2.66 and 2.69 Å", "C_Q_MHz": {"r²SCAN": 0.058, "LAK": 0.059, "HSE06": 0.061}, "η": {"r²SCAN": 0.18, "LAK": 0.19, "HSE06": 0.18}}, {"nucleus": "²H of atom 168", "is": "an H on metal", "neighbours_(and_how_many_O_each_metal_has)": "Zn at 1.71 Å (3 O), Zn at 1.86 Å (3 O); nearest O at 2.61 and 2.64 Å", "C_Q_MHz": {"r²SCAN": 0.03, "LAK": 0.031, "HSE06": 0.031}, "η": {"r²SCAN": 0.85, "LAK": 0.85, "HSE06": 0.89}}, {"nucleus": "¹⁷O of atom 76", "is": "the most changed O within 4 Å", "neighbours_(and_how_many_O_each_metal_has)": "Ga at 1.76 Å (4 O), Zn at 1.96 Å (3 O), Zn at 1.97 Å (3 O)", "from_the_defect_Å": 2.61, "in_the_perfect_film": "Ga at 1.77 Å (4 O), Zn at 1.90 Å (4 O), Zn at 1.90 Å (4 O)", "moved_from_there_Å": 0.34, "in_the_perfect_film_in_r²SCAN": {"C_Q_MHz": 4.75, "η": 0.55}, "C_Q_MHz": {"r²SCAN": -3.5, "LAK": -3.23, "HSE06": -3.63}, "η": {"r²SCAN": 0.53, "LAK": 0.53, "HSE06": 0.48}}, {"nucleus": "⁶⁷Zn of atom 55", "is": "the nearest metal to an H on metal", "neighbours": "O at 1.89, 1.94 and 2.16 Å; H at 1.82 Å; nearest metal Zn at 2.83 Å", "from_the_defect_Å": 1.82, "in_the_perfect_film": "O at 1.91, 1.93, 1.95 and 2.32 Å; nearest metal Zn at 2.95 Å", "moved_from_there_Å": 0.14, "in_the_perfect_film_in_r²SCAN": {"C_Q_MHz": 34.8, "η": 0.51}, "C_Q_MHz": {"r²SCAN": -29.7, "LAK": -29.8, "HSE06": -31.3}, "η": {"r²SCAN": 0.51, "LAK": 0.51, "HSE06": 0.48}}, {"nucleus": "⁶⁷Zn of atom 54", "is": "the nearest metal to an H on metal", "neighbours": "O at 1.85, 1.96 and 2.03 Å; H at 1.71 Å; nearest metal Zn at 2.50 Å", "from_the_defect_Å": 1.71, "in_the_perfect_film": "O at 1.89, 1.90, 1.97 and 2.19 Å; nearest metal Zn at 2.71 Å", "moved_from_there_Å": 0.88, "in_the_perfect_film_in_r²SCAN": {"C_Q_MHz": 38.2, "η": 0.35}, "C_Q_MHz": {"r²SCAN": -24.9, "LAK": -25.0, "HSE06": -26.1}, "η": {"r²SCAN": 0.12, "LAK": 0.13, "HSE06": 0.13}}], "other_atoms_within_4_Å": {"columns": "the atom (and its neighbours), its distance from the defect in Å, C_Q in MHz in the perfect film in r²SCAN, the same here in r²SCAN, LAK and HSE06, and η here in r²SCAN", "rows": ["Zn 69 (3 O and 1 H, was 4 O) 1.86 26.7 28.2 28.7 28.4 0.20", "In 8 (5 O and 1 H, was 6 O) 1.88 -201 -148 -147 -154 0.65", "O 90 (In2Zn2) 2.46 1.42 -2.17 -2.10 -2.13 0.47", "In 11 (5 O) 2.52 -49 -95 -94 -99 0.71", "O 85 (In2Zn2) 2.64 2.28 2.32 2.16 2.46 0.95", "O 163 (GaZn2) 2.66 5.29 5.18 4.78 5.36 0.36", "O 118 (In2Zn2) 2.76 2.29 2.30 2.23 2.41 0.51", "O 75 (InGaZn) 2.76 4.37 4.73 4.41 4.94 0.77", "O 144 (In2GaZn) 2.84 3.44 3.45 3.22 3.64 0.48", "O 129 (In2Zn2) 2.88 -2.92 -3.06 -2.89 -3.15 0.72", "Zn 59 (3 O, was 4 O) 2.95 -42.5 46.2 46.8 47.2 0.88", "O 149 (InGa2) 2.95 5.93 6.16 5.74 6.37 0.36", "O 83 (GaZn2) 2.95 -3.74 4.10 3.86 4.28 0.45", "Zn 70 (4 O) 3.01 11.4 8.9 9.2 9.2 0.32", "O 78 (In2Ga, was In2GaZn) 3.18 3.99 4.89 4.54 5.15 0.37", "O 119 (InGa2Zn) 3.30 -3.28 -3.40 -3.31 -3.49 0.93", "Zn 63 (4 O) 3.30 21.9 -21.4 -21.6 -22.5 0.78", "Ga 26 (4 O) 3.46 28.1 32.3 32.4 33.7 0.92", "In 17 (5 O) 3.48 290 241 236 257 0.82", "O 138 (Zn4) 3.52 2.38 -3.17 -3.02 -3.22 0.34", "O 112 (InGa2) 3.79 5.00 4.99 4.56 5.20 0.49", "Ga 46 (4 O) 3.80 -9.5 -8.3 -8.3 -8.7 0.64", "O 115 (InGaZn) 3.89 4.24 4.10 3.87 4.26 0.30", "In 15 (5 O) 3.95 -140 -140 -139 -146 0.35", "Ga 43 (4 O) 3.96 15.3 15.9 16.0 16.4 0.65"]}, "run_times": ["r²SCAN ground state, with core levels and field gradients, in VASP, 2 runs (168 to 169 atoms): 806 to 928 s each on 16 vCPUs (Intel Xeon).", "LAK ground state, with core levels and field gradients, in VASP (169 atoms): 1,441 s on 16 vCPUs (Intel Xeon).", "HSE06 ground state, with core levels and field gradients, in VASP (169 atoms): 2,922 s on 16 vCPUs (Intel Xeon)."]}